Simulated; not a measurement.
{"material": "amorphous SiO₂/largely crystalline HfO₂ with an oxide layer of 50% Gd and 50% Sc, at 3.6×10¹⁴ cations/cm²", "family": "thinner and thicker dipole layers between amorphous silica and largely crystalline hafnia", "design": {"dopant": "Gd", "codopant": "Sc", "share": 50, "cations": 4}, "added_cations_1e14_per_cm2": {"Gd": 1.81, "Sc": 1.81}, "method": "Learned potentials made this structure. NEP89 quenched the two films, and PET-MAD relaxed them, and then, with every mass set to 25 u, melted the middle of the stack at 5000 K, held it at 3200 K for 4.5 ps, cooled it to 1400 K in 9 ps and then to 100 K, and relaxed it. r²SCAN in VASP at 420 eV (PAW, Γ point, dipole correction) then relaxed it for up to 12 steps, towards 0.12 eV/Å. Atoms tagged 0 stayed where the potentials put them, and those tagged 2 moved as one body. A threshold shift is the vacuum step of a blank, which is the same stack with a layer of HfO₂, less this stack's. The learned potential is poor for open 4f shells, so it melted Y in place of Gd, and only the DFT relaxation tells the two apart. There Gd is trivalent, with its 4f electrons held in the core, so their levels are left out of the gap. Our DFT code has no PAW file of Eu, Gd or Yb with 4f in the core, so VASP calculated these cells. The undoped ones are our DFT code's. The blank's layer has as many cations as this one. What HSE06 adds to the blank is taken from a blank with eight. No cell was tested for whether bonds still join the silica to the hafnia.", "check_against_measurements": "At this dose the method failed its check. With La, Al and Y, mean shifts from the blank were 0.165 V off, where predicting no shift gives 0.166, though the three came out in the measured order. From the stack with no layer, which wasn't the check's zero, they were 0.05 V off. The measured values were interpolated or scaled from other doses, and the other elements and quantities are unchecked at this one. Measured with Gd alone, in other stacks: about −0.35 V from a cap of unknown dose, though +0.11 V without the gate's silicon overlayer (Caraveo-Frescas et al., Applied Physics Letters, 2012). Measured with Sc alone, in other stacks: −0.05 V for a whole film of its oxide, with fixed charge taken out (Adachi et al., ECS Transactions 11(4), 157, 2007).", "limits": "There is no silicon channel, gate metal or fixed charge, and the layer was put at the interface by hand. The potentials have no explicit long-range electrostatics. PET-MAD's energies favour large dipoles more than r²SCAN's do, so it probably exaggerates differences between layers. The slab's free faces can set its gap. The melt's height is fixed by an assumed volume for each oxide, which the added thickness mostly repeats.", "note": "This is one small glass. Its step scatters from glass to glass by 0.6 to 1.2 V, depending on the layer, so only the mean of many is a prediction. A state's shares are of its weight inside VASP's PAW spheres, and another division would give other shares.", "zero_of_the_shifts": "The blank only adds HfO₂ to HfO₂, which should shift nothing, yet its vacuum step lies 0.21 ± 0.05 V from that of the stack with no layer, for an unknown cause. So the zero of these shifts is unsure by about that much, and those from the blank were mostly more negative than the measured ones. This layer's mean shift is negative from the blank and positive from the stack with no layer, so the calculation doesn't show which way it moves a threshold.", "threshold_shift_of_all_cells_V": {"mean": -0.132, "standard_error": 0.083, "cells": 128, "mean_from_the_stack_with_no_layer": 0.081}, "r2SCAN": {"vacuum_step_hafnia_less_silica_eV": -1.569, "slab_gap_eV": 4.215, "highest_filled_state_shares": {"O": 0.95, "Si": 0.01, "Hf": 0.01, "Gd": 0.03, "Sc": 0.0}, "lowest_empty_state_shares": {"O": 0.15, "Si": 0.0, "Hf": 0.85, "Gd": 0.0, "Sc": 0.0}, "threshold_shift_V": 0.509, "largest_force_left_eV_per_angstrom": 0.23, "dopants": {"Gd": {"effective_coordination_number": 4.2, "oxygen_bond_angstrom": 2.253, "share_of_its_oxygens_on_Si": 0.8, "share_of_its_oxygens_on_Hf": 0.4}, "Sc": {"effective_coordination_number": 4.95, "oxygen_bond_angstrom": 2.071, "share_of_its_oxygens_on_Si": 0.55, "share_of_its_oxygens_on_Hf": 0.64}}, "Si_O_Si_bridges": 40, "oxygens_on_one_Si": 16, "O_O_bonds": 0}, "structure_from_the_learned_potentials": {"cell_angstrom": [10.5, 10.5, 28.0], "elements": "O O Si O O O O Si Si O O Si O O O Si O O Si Si Si O O Si O O O Si O O Si Si O O O O O Si Si O O O Si Si O O Si O O Si O O O O O O O O O Si O Si Si O O O O Si Si O O Si Hf O O O Hf Hf O O O Hf O Hf O Hf Hf O O Hf Hf O O O O Hf O O O O Hf Hf O Hf Hf O O O O O O O O O Hf Hf Hf Hf O O O O O Hf O O Hf O O O O Hf O O O Hf Hf O O O Hf O O O O Gd Gd Sc Sc O O O O O", "tags": "1000101110101100011011011111001100111011010100010001010111100101000010001122121211112122222221222112121221121122111212221221111111121222112212211111111111", "positions_angstrom": [[0.55, 3.34, 10.699], [0.514, 7.755, 8.147], [7.578, 5.099, 6.185], [5.448, 2.96, 7.54], [0.165, 1.159, 12.526], [6.96, 9.418, 5.968], [1.543, 2.049, 15.156], [7.865, 3.212, 11.37], [3.009, 0.334, 9.722], [1.35, 4.02, 5.601], [1.604, 4.753, 15.255], [0.034, 3.964, 6.585], [2.035, 1.108, 10.831], [3.385, 9.83, 12.995], [3.249, 5.728, 5.831], [6.077, 6.374, 8.439], [7.47, 6.648, 5.612], [9.959, 5.846, 9.908], [1.159, 2.208, 11.708], [3.808, 7.034, 6.595], [5.229, 4.825, 10.878], [6.437, 3.942, 11.604], [5.039, 7.69, 5.767], [8.662, 3.798, 15.173], [0.957, 8.26, 11.573], [8.227, 9.869, 13.166], [7.826, 2.412, 9.945], [4.514, 7.114, 15.625], [6.71, 7.757, 7.872], [0.316, 5.029, 7.777], [7.846, 0.84, 9.438], [4.179, 8.926, 11.81], [4.504, 6.445, 7.969], [2.979, 3.756, 7.672], [7.924, 2.196, 12.599], [4.064, 9.935, 10.541], [8.962, 4.375, 11.655], [4.164, 3.02, 8.496], [10.417, 4.826, 11.1], [9.999, 3.567, 14.269], [4.05, 3.232, 5.349], [1.943, 6.394, 9.682], [5.555, 2.891, 5.933], [1.182, 3.441, 14.425], [9.461, 0.794, 8.779], [3.743, 1.508, 8.905], [9.966, 0.881, 7.25], [5.803, 8.717, 11.99], [0.534, 10.145, 6.937], [2.902, 4.169, 6.081], [2.411, 9.718, 8.677], [5.966, 6.027, 10.022], [6.595, 4.036, 5.421], [4.398, 5.065, 12.204], [0.008, 2.388, 6.973], [7.424, 10.467, 10.753], [5.881, 0.375, 13.203], [1.032, 5.68, 11.96], [3.377, 7.514, 11.627], [0.559, 6.25, 8.788], [9.084, 4.483, 6.02], [6.875, 9.972, 12.247], [1.488, 8.949, 7.591], [4.475, 3.853, 9.827], [8.576, 0.774, 6.44], [6.12, 1.372, 5.758], [6.996, 5.216, 7.721], [7.029, 0.372, 6.694], [1.848, 6.967, 11.239], [2.605, 8.134, 6.705], [6.599, 0.377, 8.319], [6.583, 7.89, 6.248], [4.578, 0.006, 14.65], [0.758, 7.136, 17.051], [6.525, 5.479, 22.643], [1.606, 0.231, 20.837], [4.629, 3.564, 18.507], [2.717, 8.978, 21.119], [4.745, 5.68, 15.018], [9.383, 3.73, 20.639], [8.9, 4.417, 16.679], [1.745, 5.286, 17.251], [0.63, 0.549, 17.481], [9.584, 3.848, 18.554], [4.083, 1.981, 22.608], [1.524, 9.121, 17.024], [0.131, 0.228, 22.225], [4.136, 0.232, 20.643], [9.332, 1.981, 22.599], [2.72, 1.981, 21.128], [7.967, 5.479, 21.116], [9.33, 5.484, 22.595], [6.527, 8.974, 22.644], [5.575, 1.621, 18.352], [1.274, 1.979, 22.651], [5.382, 0.226, 22.228], [4.134, 3.728, 20.644], [0.157, 8.966, 18.613], [8.271, 7.279, 17.016], [6.852, 3.727, 20.837], [4.309, 7.17, 18.571], [5.38, 7.226, 22.222], [5.512, 5.505, 18.576], [5.381, 3.727, 22.229], [7.969, 1.978, 21.121], [8.159, 5.43, 18.906], [5.502, 8.953, 18.666], [1.603, 3.729, 20.838], [3.318, 3.768, 17.123], [3.183, 0.072, 16.733], [9.381, 7.228, 20.632], [6.853, 0.228, 20.834], [0.759, 3.414, 17.619], [5.803, 10.239, 16.288], [6.602, 1.656, 16.555], [0.128, 3.729, 22.227], [7.035, 8.904, 17.341], [2.717, 5.481, 21.122], [1.273, 5.482, 22.645], [9.385, 0.233, 20.637], [5.788, 7.245, 16.739], [4.131, 7.226, 20.638], [6.526, 1.975, 22.648], [4.213, 0.098, 18.511], [8.623, 2.043, 18.913], [3.092, 1.867, 18.982], [9.479, 0.182, 18.513], [2.934, 8.917, 18.906], [5.159, 1.988, 15.155], [2.946, 5.632, 18.979], [3.275, 7.11, 16.741], [0.128, 7.228, 22.219], [8.189, 8.986, 19.015], [1.6, 7.229, 20.827], [4.083, 8.977, 22.594], [7.967, 8.978, 21.114], [7.04, 5.506, 17.134], [8.189, 2.225, 15.365], [6.851, 7.228, 20.826], [1.275, 8.976, 22.644], [9.739, 7.196, 18.467], [9.332, 8.98, 22.589], [4.082, 5.482, 22.599], [1.021, 9.318, 15.158], [6.283, 3.626, 17.131], [1.181, 9.689, 13.082], [5.405, 4.07, 13.853], [2.039, 1.972, 17.052], [8.984, 1.13, 13.704], [1.807, 3.132, 12.907], [8.129, 0.11, 17.009], [0.26, 5.491, 18.822], [7.396, 4.719, 14.76], [4.514, 8.464, 14.803]]}, "structure_after_r2SCAN": {"cell_angstrom": [10.5, 10.5, 28.0], "elements": "O O Si O O O O Si Si O O Si O O O Si O O Si Si Si O O Si O O O Si O O Si Si O O O O O Si Si O O O Si Si O O Si O O Si O O O O O O O O O Si O Si Si O O O O Si Si O O Si Hf O O O Hf Hf O O O Hf O Hf O Hf Hf O O Hf Hf O O O O Hf O O O O Hf Hf O Hf Hf O O O O O O O O O Hf Hf Hf Hf O O O O O Hf O O Hf O O O O Hf O O O Hf Hf O O O Hf O O O O Gd Gd Sc Sc O O O O O", "tags": "1000101110101100011011011111001100111011010100010001010111100101000010001122121211112122222221222112121221121122111212221221111111121222112212211111111111", "positions_angstrom": [[0.752, 3.247, 10.521], [0.514, 7.755, 8.147], [7.578, 5.099, 6.185], [5.448, 2.96, 7.54], [0.093, 1.092, 12.285], [6.96, 9.418, 5.968], [1.957, 1.454, 14.784], [7.984, 3.179, 11.311], [3.126, 0.243, 9.684], [1.35, 4.02, 5.601], [2.198, 4.157, 15.061], [0.034, 3.964, 6.585], [2.112, 0.865, 10.81], [3.816, 9.554, 12.937], [3.249, 5.728, 5.831], [6.077, 6.374, 8.439], [7.47, 6.648, 5.612], [10.028, 5.785, 9.959], [1.218, 2.038, 11.517], [3.808, 7.034, 6.595], [5.303, 4.813, 10.874], [6.689, 4.107, 11.423], [5.039, 7.69, 5.767], [9.132, 3.296, 14.937], [1.264, 8.212, 11.63], [8.669, 9.238, 12.699], [7.859, 2.341, 9.927], [5.095, 6.644, 15.38], [6.71, 7.757, 7.872], [0.316, 5.029, 7.777], [7.884, 0.793, 9.391], [4.4, 8.702, 11.613], [4.504, 6.445, 7.969], [2.979, 3.756, 7.672], [7.746, 2.215, 12.58], [4.22, 9.815, 10.43], [9.238, 4.127, 11.675], [4.164, 3.02, 8.496], [10.616, 4.701, 11.047], [10.472, 3.256, 14.069], [4.05, 3.232, 5.349], [1.983, 6.368, 9.603], [5.555, 2.891, 5.933], [1.602, 2.946, 14.204], [9.461, 0.794, 8.779], [3.743, 1.508, 8.905], [9.966, 0.881, 7.25], [6.013, 8.395, 11.642], [0.534, 10.145, 6.937], [2.902, 4.169, 6.081], [2.411, 9.718, 8.677], [5.939, 6.068, 10.016], [6.595, 4.036, 5.421], [4.569, 4.798, 12.283], [0.008, 2.388, 6.973], [7.616, 10.33, 10.665], [6.549, -0.149, 13.196], [1.244, 5.549, 11.886], [3.612, 7.292, 11.424], [0.559, 6.25, 8.788], [9.084, 4.483, 6.02], [7.217, 9.428, 12.001], [1.488, 8.949, 7.591], [4.538, 3.842, 9.821], [8.576, 0.774, 6.44], [6.12, 1.372, 5.758], [6.996, 5.216, 7.721], [7.029, 0.372, 6.694], [2.019, 6.869, 11.187], [2.605, 8.134, 6.705], [6.599, 0.377, 8.319], [6.583, 7.89, 6.248], [5.081, -0.533, 14.576], [1.337, 6.463, 16.789], [7.146, 4.859, 22.326], [2.227, -0.389, 20.52], [5.214, 2.981, 18.22], [3.338, 8.358, 20.802], [5.318, 5.13, 14.985], [10.004, 3.109, 20.322], [9.43, 3.841, 16.45], [2.288, 4.616, 17.035], [1.257, -0.067, 17.27], [10.123, 3.232, 18.264], [4.704, 1.361, 22.29], [2.128, 8.418, 16.777], [0.752, -0.393, 21.907], [4.757, -0.389, 20.326], [9.953, 1.36, 22.282], [3.341, 1.36, 20.811], [8.588, 4.858, 20.798], [9.951, 4.863, 22.278], [7.148, 8.354, 22.327], [6.162, 1.062, 18.175], [1.895, 1.359, 22.334], [6.003, -0.395, 21.911], [4.755, 3.108, 20.327], [0.721, 8.316, 18.286], [8.816, 6.674, 16.757], [7.474, 3.106, 20.519], [4.902, 6.608, 18.284], [6.001, 6.606, 21.905], [6.069, 4.933, 18.245], [6.002, 3.107, 21.912], [8.59, 1.358, 20.804], [8.744, 4.83, 18.631], [6.108, 8.337, 18.49], [2.224, 3.109, 20.521], [3.883, 3.137, 16.85], [3.75, -0.516, 16.388], [10.002, 6.607, 20.315], [7.474, -0.393, 20.517], [1.298, 2.783, 17.323], [6.272, 9.689, 16.279], [7.196, 1.079, 16.401], [0.749, 3.108, 21.91], [7.615, 8.316, 17.127], [3.338, 4.86, 20.804], [1.894, 4.861, 22.328], [10.006, -0.388, 20.32], [6.347, 6.75, 16.509], [4.752, 6.606, 20.32], [7.147, 1.355, 22.331], [4.843, -0.499, 18.188], [9.192, 1.412, 18.59], [3.67, 1.221, 18.659], [10.087, -0.44, 18.205], [3.538, 8.351, 18.616], [5.696, 1.391, 15.059], [3.547, 5.039, 18.661], [3.84, 6.788, 16.465], [0.749, 6.608, 21.902], [8.803, 8.38, 18.729], [2.221, 6.609, 20.51], [4.704, 8.356, 22.277], [8.588, 8.357, 20.796], [7.568, 4.941, 16.803], [8.678, 1.702, 15.065], [7.472, 6.608, 20.509], [1.896, 8.355, 22.327], [10.306, 6.539, 18.168], [9.953, 8.359, 22.272], [4.703, 4.861, 22.282], [1.541, 8.76, 14.984], [6.888, 3.024, 16.934], [1.514, 9.723, 13.111], [5.82, 3.559, 13.663], [2.596, 1.352, 16.734], [8.803, 0.706, 13.212], [2.112, 2.794, 12.651], [8.705, -0.502, 16.704], [0.83, 4.842, 18.558], [7.848, 4.261, 14.662], [5.209, 7.934, 14.466]]}, "run_times": ["melt and quench of 2 cells with the learned potential PET-MAD, 64 runs (154 atoms): 2,725 to 5,747 s each on 4 vCPUs (AMD EPYC, Intel Xeon).", "r²SCAN relaxation in VASP, 128 runs (154 atoms): 889 to 4,118 s each on 16 vCPUs (AMD EPYC, Intel Xeon).", "HSE06 single point in VASP, 4 runs (154 atoms): 1,072 to 1,148 s each on 16 vCPUs (AMD EPYC, Intel Xeon)."]}